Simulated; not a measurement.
{"formula": "CoPd2F9", "space_group": "C2", "property": "relaxed structure and formation energy", "method": {"name": "r²SCAN+U (U = 2.3 eV on Co)", "program": "our DFT code", "known_error": "On oxides and halides with a U in our tests, it missed measured formation enthalpies by 0.03 eV per atom and volumes by 1% on average. Its competing phases and elements may have used one too. Put on one zero, their energies agreed within 0.13 meV per atom in nine of ten, but about one magnetic run in fifty ended in another state."}, "notes": ["A learned potential took the relaxation's first steps, and DFT finished it. No distortion of lower symmetry was looked for, except any that an order of spins or orbitals brings, so the crystal may be unstable against one.", "The hull is built from a list of measured and predicted phases of these elements, in the same method. Most of those were relaxed by a learned potential and then loosely by DFT, which in a few left the potential's cell as it was.", "The energies of the metals with a U, and of O₂, F₂ and Cl₂, each have a shift that is fitted to measured formation enthalpies.", "In our tests on fluorides of Cr and Co, the method favoured the metal's higher valence by about 0.2 eV per metal atom, which bears on the energy above the hull.", "A label such as F1 counts that element's sites, in the structure's order.", "Our list of phases has no other structure of this formula, so none was compared.", "r²SCAN+U can choose the wrong magnetic order, or give one to a crystal that really has none.", "With a U, an order of the d orbitals can distort a crystal far more than it really does."], "caution": "Some of these results are doubtful; see the notes after them.", "structure": {"cell": {"a": 8.57, "b": 4.865, "c": 7.201, "beta": 90.03}, "sites": [["Co", "2a", 0, 0, 0], ["Pd", "4c", 0.1722, 0.5047, 0.3358], ["F", "2b", 0, 0.6448, 0.5], ["F", "4c", 0.0253, 0.3266, 0.1736], ["F", "4c", 0.1543, 0.8574, 0.8208], ["F", "4c", 0.1619, 0.823, 0.1774], ["F", "4c", 0.171, 0.1743, 0.4986]], "relaxed_in": "r²SCAN+U (U = 2.3 eV on Co)", "before_relaxation": {"source": "a calculated one, made by putting other elements into a structure from the Materials Project or the Crystallography Open Database and relaxing it with the learned potential PET-OMat", "space_group": "P321", "cell": {"a": 5.25, "c": 7.115}, "sites": [["Co", "1a", 0, 0, 0], ["Pd", "2d", "1/3", "2/3", 0.3359], ["F", "3f", 0.6225, 0, 0.5], ["F", "6g", 0.0664, 0.3327, 0.176]]}}, "values": {"formation_energy_eV_per_atom": -1.659, "energy_above_hull_meV_per_atom": 67, "band_gap_eV": 0.12, "gap_is_direct": true, "least_direct_gap_eV": 0.12, "density_g_per_cm3": 4.9, "volume_Å3_per_atom": 12.51, "magnetic_order": "ferrimagnetic", "kind_of_order_is_decided_in_this_method": true, "net_moment_μB_per_formula_unit": 2.0, "dimensions_of_bonding": 3, "is_polar": true, "nearest_neighbours_Å": {"Pd–F": 1.92, "Co–F": 1.97}, "neighbours": {"Co": "6 F (2 at 1.97, 2 at 2.03 and 2 at 2.07 Å) [CoF₆ trigonal prism]", "Pd": "6 F at 1.92 to 2.01 Å [PdF₆ octahedron, angles 86 to 93°]", "F1 and F5": "2 Pd at 1.98 to 2.01 Å (134 to 140° apart)", "F2, F3 and F4": "1 Pd at 1.92 to 2.00 Å and 1 Co at 1.97 to 2.07 Å (Pd–F–Co 137 to 143°)"}, "shortest_distances_of_other_pairs_Å": {"Pd–Pd": 3.64, "Co–Pd": 3.71}, "lowest_mixture_of_other_formulas": [{"formula": "CoPdF6", "space_group": "R-3", "share_of_atoms": 0.667, "formation_energy_eV_per_atom": -1.838, "structure_is_from": "OQMD"}, {"formula": "PdF3", "space_group": "R-3", "share_of_atoms": 0.333, "formation_energy_eV_per_atom": -1.499, "structure_is_from": "our own calculations"}], "energy_above_that_mixture_meV_per_atom": 67}, "repeats": [{"of": "relaxation and ground state", "report": ["VASP relaxed CoPd₂F₉ again in r²SCAN+U, from our DFT code's structure and magnetic order, with VASP's own PAW files. Our DFT code's values are in brackets.", "It has space group C2, with a = 8.573 Å (8.570 Å), b = 4.864 Å (4.865 Å), c = 7.197 Å (7.201 Å), β = 90.11° (90.03°), and no atom shifted by more than 0.022 Å within the cell.", "Formation energy: −1.655 eV per atom (−1.659).", "Volume: 12.50 Å³ per atom (12.51).", "Gap: 0.00 eV (0.12).", "Largest site moment: 2.71 μB (2.64).", "VASP's U acts within its atomic spheres, on other orbitals than our DFT code's, so the codes differ more than they would without a U. VASP's fitted energies for Co and F were matched to our DFT code's results, so the formation energies agree partly by construction.", "In the repeat of the ground state's state, each element's largest moment in μB is Co 2.71 (2.64) and Pd 0.36 (0.33).", "The repeat ended in the magnetic order that it was started in.", "VASP can't search for the lowest filling of the d orbitals, so it was started from the one that our DFT code found, and kept that. Started from free atoms instead, it finds another filling, with no gap, 10 meV per atom higher."], "run_times": {"this_calculation": ["The learned potential PET-OMat, finite-difference Hessian to precondition DFT's relaxation (12 atoms): 11 s on 4 vCPUs (AMD EPYC)."]}}], "notes_on_the_results": {"notes": ["The crystal's relaxation began in space group P321 with 12 atoms in the primitive cell, and didn't keep that symmetry.", "The formation energy is relative to Co's fitted energy, fcc Pd (ferromagnetic in r²SCAN, unlike the real metal; the moments lower it by about 10 meV per atom) and F₂'s fitted energy.", "The gap depends on the magnetic order: on the k-points of the final runs in r²SCAN+U, an order with opposed spins at +5.0 meV per Co has a gap about 0.4 eV wider than the given order's.", "Occupations of the d shells' natural orbitals, out of 1 for each spin, with U = 2.3 eV on Co: Co, majority 1.00 × 2, 0.99, 0.98 × 2 and minority 1.00, 0.92, 0.09, 0.08, 0.05.", "The electrons with a U may settle in several states, and this is the lowest that a search found in this cell. The orbitals with a U have less symmetry than the starting structure, and the atoms were free to follow.", "The band gap is direct, at the zone-boundary point k = (1, 0, −0.5). Both edges of the gap belong to the minority spin. Here k is in the reciprocal axes of the conventional cell.", "The crystal has moments on Pd, which has no U, and in our tests on such compounds so narrow a gap in r²SCAN+U was typically a seventh of HSE06's."]}, "run_times": {"relaxation_and_ground_state": ["Our DFT code, r²SCAN+U single point, 13 runs (12 atoms): from 13 s (36 k-points, spin-polarised, light settings) to 88 s (288 k-points, spin-polarised, light settings) on 4 vCPUs (AMD EPYC), summing to 7.2 min.", "Our DFT code, r²SCAN+U single point, 9 runs (spin-polarised): from 12 s (24 atoms, 60 k-points, light settings) to 76 s (24 atoms, 144 k-points, light settings) on 16 vCPUs, summing to 4.5 min.", "Our DFT code, r²SCAN+U search for the lowest filling of the orbitals, 3 runs (12 atoms, 18 k-points, spin-polarised, light settings): 16 s to 4.3 min each on 4 vCPUs (AMD EPYC), summing to 5.4 min.", "Our DFT code, r²SCAN+U relaxation, 7 runs (spin-polarised): from 21 s (12 atoms, 288 k-points, 2 steps) to 1.9 min (24 atoms, 72 k-points, 14 steps) on 16 vCPUs (AMD EPYC), summing to 6.2 min.", "Our DFT code, r²SCAN+U single point (24 atoms, 60 k-points, spin-polarised, light settings): 20 s on 16 vCPUs (AMD EPYC).", "Our DFT code, r²SCAN+U single point with band energies, 2 runs (12 atoms, 288 k-points, spin-polarised): 23 s (bands at 18 k-points) and 37 s (bands at 222 k-points) on 16 vCPUs (AMD EPYC).", "Together these used 4.1 vCPU-hours."]}}